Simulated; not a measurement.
{"formula": "Tl3YSe3", "space_group": "P2_1/m", "property": "relaxed structure and formation energy", "method": {"name": "r²SCAN+rVV10", "program": "our DFT code"}, "notes": ["A learned potential took the relaxation's first steps, and DFT finished it. No distortion of lower symmetry was looked for, except any that an order of spins or orbitals brings, so the crystal may be unstable against one.", "The values with spin–orbit coupling rest on a further run, with no atom moved. All the others leave it out. In our tests on six compounds, our DFT code and VASP differed by 0.01 eV per atom on average in the coupling's effect on the formation energy.", "The hull is built from a list of measured and predicted phases of these elements, in the same method. Most of those were relaxed by a learned potential and then loosely by DFT, which in a few left the potential's cell as it was.", "In our tests the cohesive energies of 22 transition metals missed by 0.4 eV per atom on average, and a compound carries its elements' errors in proportion.", "Without spin–orbit coupling, which lowers free atoms of Tl, Pb, Bi and Po, the cohesive energy is too high.", "A label such as Tl1 counts that element's sites, in the structure's order.", "The formation energy is relative to hcp Tl, hcp Y (ferromagnetic in r²SCAN+rVV10, unlike the real metal; the moments lower that metal by about 40 meV per Y atom) and trigonal Se.", "Our list of phases has no other structure of this formula, so none was compared.", "Without spin–orbit coupling, a narrow gap in r²SCAN+rVV10 of a compound of Sb, Te, Hg or Tl can be too wide as well as too narrow.", "With spin–orbit coupling a gap in r²SCAN+rVV10 is usually too narrow, so it needn't be nearer the real one than the gap without."], "structure": {"cell": {"a": 8.795, "b": 4.175, "c": 12.036, "beta": 97.18}, "sites": [["Tl", "2e", 0.1012, 0.25, 0.3485], ["Tl", "2e", 0.1784, 0.25, 0.8547], ["Tl", "2e", 0.6714, 0.25, 0.8867], ["Y", "2e", 0.6093, 0.25, 0.3833], ["Se", "2e", 0.167, 0.25, 0.602], ["Se", "2e", 0.5765, 0.25, 0.1457], ["Se", "2e", 0.6164, 0.25, 0.6215]], "relaxed_in": "r²SCAN+rVV10", "before_relaxation": {"source": "a calculated one from the Alexandria database", "space_group": "P2_1/m", "cell": {"a": 9.044, "b": 4.234, "c": 12.355, "beta": 93.21}, "sites": [["Tl", "2e", 0.1143, 0.25, 0.3638], ["Tl", "2e", 0.1648, 0.25, 0.8558], ["Tl", "2e", 0.6452, 0.25, 0.8768], ["Y", "2e", 0.6129, 0.25, 0.3823], ["Se", "2e", 0.1682, 0.25, 0.6098], ["Se", "2e", 0.5955, 0.25, 0.149], ["Se", "2e", 0.6066, 0.25, 0.6161]]}}, "values": {"formation_energy_eV_per_atom": -1.092, "energy_above_hull_meV_per_atom": 8, "cohesive_energy_eV_per_atom": 3.88, "band_gap_eV": 1.03, "gap_is_direct": false, "least_direct_gap_eV": 1.76, "density_g_per_cm3": 7.11, "volume_Å3_per_atom": 31.32, "magnetic_order": "none", "formation_energy_with_spin_orbit_eV_per_atom": -1.041, "band_gap_with_spin_orbit_eV": 0.91, "least_direct_gap_with_spin_orbit_eV": 1.58, "dimensions_of_bonding": 3, "is_polar": false, "nearest_neighbours_Å": {"Y–Se": 2.84, "Tl–Se": 3.0}, "neighbours": {"Tl1": "5 Se (1 at 3.03, 2 at 3.23 and 2 at 3.26 Å)", "Tl2": "3 Se (2 at 3.00 and 1 at 3.03 Å) [TlSe₃ trigonal pyramid]", "Tl3": "4 Se (2 at 3.01, 1 at 3.17 and 1 at 3.33 Å) [TlSe₄, all to one side, with angles of 82, 88 and 157°]", "Y": "6 Se (1 at 2.84, 3 at 2.86 and 2 at 2.88 Å) [YSe₆ octahedron, angles 87 to 94°]", "Se1": "2 Y at 2.86 Å and 4 Tl (2 at 3.03 and 2 at 3.26 Å)", "Se2": "1 Y at 2.84 Å and 5 Tl (2 at 3.00, 2 at 3.01 and 1 at 3.33 Å)", "Se3": "3 Y (1 at 2.86 and 2 at 2.88 Å) and 3 Tl (1 at 3.17 and 2 at 3.23 Å)"}, "shortest_distances_of_other_pairs_Å": {"Tl–Tl": 3.84}, "lowest_mixture_of_other_formulas": [{"formula": "TlYSe2", "space_group": "R-3m", "share_of_atoms": 0.571, "formation_energy_eV_per_atom": -1.608, "structure_is_from": "the Materials Project"}, {"formula": "Tl2Se", "space_group": "P3", "share_of_atoms": 0.429, "formation_energy_eV_per_atom": -0.424, "structure_is_by_analogy": true}], "energy_above_that_mixture_meV_per_atom": 8}, "notes_on_the_results": {"notes": ["Through its 5 Se, Tl1 shares edges with 4 Tl and 4 Y, and corners with 5 Tl (Tl–Se–Tl 76 to 171°) and 4 Y. Through its 3 Se, Tl2 shares edges with 1 Tl and 2 Y, and corners with 9 Tl (Tl–Se–Tl 75 to 173°). Through its 4 Se, Tl3 shares edges with 3 Tl and 2 Y, and corners with 8 Tl (Tl–Se–Tl 75 to 173°) and 2 Y. Through its 6 Se, Y shares edges with 8 Tl and 4 Y, and corners with 6 Tl.", "No moments survive from a start with parallel spins.", "The band gap is indirect, from the zone-boundary point k = (0.5, 0, 0) to a point near k = (0, 0.46, 0). The least direct gap lies at a point near k = (0.04, 0, 0.06). Here k is in the reciprocal axes of the conventional cell."], "on_the_method": {"known_error": "On compounds with a large volume per atom in our tests, it missed measured formation enthalpies by 0.06 eV per atom and volumes by 1.7% on average. Its competing phases and elements may have used any of our builds. Put on one zero, their energies agreed within 0.13 meV per atom in nine of ten, but about one magnetic run in fifty ended in another state."}}, "run_times": {"relaxation_and_ground_state": ["The learned potential PET-MAD, first guess at the structure, which DFT may not use (14 atoms): 10 s on 4 vCPUs (AMD EPYC).", "Our DFT code, r²SCAN+rVV10 single point, 2 runs (14 atoms): 8 s (16 k-points) and 12 s (24 k-points, spin-polarised) on 4 vCPUs (AMD EPYC).", "Our DFT code, r²SCAN+rVV10 relaxation, 2 runs (14 atoms): 7 s (96 k-points, 2 steps) and 12 s (24 k-points, 7 steps) on 16 vCPUs.", "Our DFT code, r²SCAN+rVV10 single point with band energies, 3 runs (14 atoms, 24 k-points): from 4 s (bands at 27 k-points) to 14 s (bands at 72 k-points) on 16 vCPUs, summing to 24 s.", "Our DFT code, r²SCAN+rVV10 single point with band energies, 2 runs (14 atoms, 24 k-points): 8 s (bands at 6 k-points) and 18 s (bands at 11 k-points) on 4 vCPUs (AMD EPYC).", "Our DFT code, r²SCAN+rVV10+SOC single point with band energies, 2 runs (14 atoms, 16 k-points): 18 s (with a search for the band edges over many further k-points) and 21 s (bands at 14 k-points) on 16 vCPUs (Intel Xeon).", "Together these used 26 vCPU-minutes."]}}